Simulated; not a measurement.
{"formula": "RhZn13", "space_group": "C2/m", "property": "surface energy and work function", "of": {"face": "(0 0 1)", "termination": "half a plane of Zn, with Zn at 0.35 Å and 2 Zn at 0.99 Å beneath it as cut"}, "method": {"name": "r²SCAN on a slab", "program": "dft", "known_error": "In our r²SCAN tests, work functions were 0.2 eV too low on average and up to 0.7 (37 faces of 16 crystals), and five elements' mean surface energies within 21% of measurement; compounds' are untested."}, "notes": ["The surface stress is rough: in our test on one face of a metal, it went from 0.8 to 1.9 N/m with the mesh and the thickness.", "The cut leaves half of one plane on each side, and a face that ends in a whole plane can have very different values.", "The cut breaks 52.5 Zn–Zn (2.49 to 3.18 Å) and 2.5 Rh–Zn (2.54 Å) bonds per nm², for the two new faces together.", "The slab is bare and stoichiometric. A learned potential (PET-OMat) chose its cut and starting positions, from which r²SCAN relaxed it. A reconstruction may have been missed, and no other thickness was tried."], "caution": "Some of these results are doubtful; see the notes after them.", "values": {"surface_energy_J_per_m2": 0.99, "work_function_eV": 4.2, "tensile_surface_stress_averaged_over_directions_N_per_m": 0.4, "outer_atoms_move_out_from_slab_middle_A": {"Zn": -0.94}}, "structure": {"cell": {"a": 10.762, "b": 7.434, "c": 5.082, "beta": 101.08}, "sites": [["Rh", "2a", 0, 0, 0], ["Zn", "2c", 0, 0, 0.5], ["Zn", "4i", 0.2229, 0, 0.8637], ["Zn", "4i", 0.388, 0, 0.5697], ["Zn", "8j", 0.0799, 0.3042, 0.8237], ["Zn", "8j", 0.1798, 0.1815, 0.3022]], "relaxed_in": "r²SCAN", "starting_structure": "a calculated one from the Materials Project", "slab": {"atoms": 84, "thickness_A": 15.0, "surface_cell": {"a": 6.54, "b": 12.38, "gamma": 98.9}}}, "ground_state": {"method": "r²SCAN", "program": "dft", "energy_above_hull_meV_per_atom": 0, "magnetic_order": "none"}, "notes_on_the_results": {"notes": ["Relaxing forms new Zn–Zn bonds of 2.44 Å in place of severed ones.", "It moves Zn atoms by up to 2.2 Å, so the values are of a face that has rearranged, and may no longer end as it was cut.", "Another cut of this face gives 0.98 J/m², as the mean of its two sides."]}, "run_times": {"this_property": ["The learned potential PET-OMat, first guess at the structure, which DFT may not use (14 atoms): 9 s on 4 vCPUs (AMD EPYC).", "The learned potential PET-OMat, screening and relaxations of candidate slabs, 3 runs (at most 112 atoms): from 73 s (1 face) to 7.7 min (15 faces) on 16 vCPUs (Intel Xeon), summing to 10 min.", "r²SCAN relaxation in a fixed cell, 4 runs (cell with vacuum): from 30 s (28 atoms, 40 k-points, 5 steps) to 3.4 min (84 atoms, 18 k-points, 5 steps) on 16 vCPUs (AMD EPYC), summing to 7.0 min.", "r²SCAN single point, 7 runs: from 31 s (28 atoms, 88 k-points, cell with vacuum) to 5.3 min (84 atoms, 45 k-points, cell with vacuum) on 16 vCPUs (AMD EPYC), summing to 13 min.", "Together these used 8.1 vCPU-hours.", "These runs were for 4 cuts of its faces together."]}}